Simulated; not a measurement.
{"material": "amorphous SiO₂/largely crystalline HfO₂ with an oxide layer of 50% Lu and 50% Mo", "family": "dipole layers between amorphous silica and largely crystalline hafnia", "design": {"dopant": "Lu", "codopant": "Mo", "share": 50}, "added_cations_1e14_per_cm2": {"Lu": 3.63, "Mo": 3.63}, "method": "Learned potentials made this structure. NEP89 quenched the two films, and PET-MAD relaxed them, and then, with every mass set to 25 u, melted the middle of the stack at 5000 K, held it at 3200 K for 4.5 ps, cooled it to 1400 K in 9 ps and then to 100 K, and relaxed it. r²SCAN at 500 eV (PAW, Γ point, dipole correction) then relaxed it for up to 12 steps, towards 0.12 eV/Å. Atoms tagged 0 stayed where the potentials put them, and those tagged 2 moved as one body. The undoped stacks' and crystalline oxides' values were calculated beforehand in the DFT code, with the same PAW files. A threshold shift is the vacuum step of a blank, which is the same stack with a layer of HfO₂, less this stack's.", "check_against_measurements": "This method missed its check: for six elements, differences between mean shifts were 0.32 V off, where 0.25 was allowed and predicting no change gives 0.44. That supports a large change's direction, and not its size. The other quantities are unchecked. No measured shift was compared for Lu. No measured shift was compared for Mo.", "limits": "There is no silicon channel, gate metal or fixed charge, and the layer was put at the interface by hand. The potentials have no explicit long-range electrostatics. PET-MAD's energies favour large dipoles more than r²SCAN's do, so it probably exaggerates differences between layers. The slab's free faces can set its gap. The melt's height is fixed by an assumed volume for each oxide, which the added thickness mostly repeats.", "note": "This is one small glass. Its step scatters from glass to glass by 0.6 to 1.2 V, depending on the layer, so only the mean of many is a prediction. A state's shares are as the DFT code divides it among the atoms, and another division would give other shares.", "zero_of_the_shifts": "The blank only adds HfO₂ to HfO₂, which should shift nothing, yet its vacuum step lies 0.26 ± 0.05 V from that of the stack with no layer, for an unknown cause. So the zero of these shifts is unsure by about that much, and those from the blank were mostly more negative than the measured ones. This layer's mean shift is negative from the blank and positive from the stack with no layer, so the calculation doesn't show which way it moves a threshold.", "threshold_shift_of_all_cells_V": {"mean": -0.122, "standard_error": 0.081, "cells": 127, "mean_from_the_stack_with_no_layer": 0.147}, "r2SCAN": {"vacuum_step_hafnia_less_silica_eV": -1.984, "slab_gap_eV": 1.121, "highest_filled_state_shares": {"Si": 0.05, "O": 0.89, "Hf": 0.0, "Mo": 0.0, "Lu": 0.06}, "lowest_empty_state_shares": {"Si": 0.01, "O": 0.4, "Hf": 0.01, "Mo": 0.57, "Lu": 0.02}, "threshold_shift_V": 1.022, "largest_force_left_eV_per_angstrom": 0.171, "dopants": {"Lu": {"effective_coordination_number": 4.9, "oxygen_bond_angstrom": 2.184, "share_of_its_oxygens_on_Si": 0.45, "share_of_its_oxygens_on_Hf": 0.4}, "Mo": {"effective_coordination_number": 4.04, "oxygen_bond_angstrom": 1.778, "share_of_its_oxygens_on_Si": 0.19, "share_of_its_oxygens_on_Hf": 0.31}}, "Si_O_Si_bridges": 43, "oxygens_on_one_Si": 10, "O_O_bonds": 0}, "structure_from_the_learned_potentials": {"cell_angstrom": [10.5, 10.5, 30.0], "elements": "Si O Si O O Si Si O Si O O O O Si O Si O O O O Si O Si O O Si Si Si O O O O Si O O Si O O O Si O O O Si O Si O O O O O O O Si Si O O O O O O O Si Si Si O Si O O Si O O Hf Hf Hf Hf Hf O O O Hf Hf O Hf Hf O O O O O O Hf O O O O O O Hf Hf O Hf O O O O O O Hf O O O Hf O Hf O Hf Hf O O O O O Hf O Hf O O O O O Hf Hf O Hf Hf O O O O O O O O O O Mo O O Lu Mo Mo O O O Lu O O Lu O Lu O Mo O O O O O O O", "tags": "11110010100100000000010111100001010100101010001010110011000111111111001122212222211122112112121211111212111212122212112122121212122112212111212211111111111111111111111111", "positions_angstrom": [[7.463, 4.892, 9.119], [5.771, 2.653, 12.449], [2.452, 1.696, 10.535], [1.146, 9.121, 12.333], [0.617, 8.298, 5.758], [5.634, 7.336, 8.438], [5.91, 4.178, 11.764], [6.863, 6.361, 8.888], [10.234, 8.624, 11.632], [8.092, 10.269, 7.834], [0.619, 5.64, 5.893], [5.055, 8.019, 9.785], [3.835, 1.949, 5.267], [0.667, 4.243, 6.723], [4.625, 6.351, 7.612], [8.202, 0.136, 6.239], [4.425, 3.103, 7.509], [7.179, 9.641, 5.428], [0.771, 4.534, 8.322], [8.822, 2.155, 8.468], [4.677, 1.736, 8.347], [6.719, 4.09, 10.355], [8.435, 2.931, 7.101], [2.525, 8.606, 9.58], [6.541, 5.06, 12.985], [3.063, 5.454, 11.336], [2.49, 10.059, 12.504], [1.352, 7.004, 6.354], [7.817, 1.752, 6.117], [5.42, 7.312, 5.266], [9.778, 3.491, 6.401], [10.422, 8.965, 10.078], [3.579, 0.453, 5.91], [7.932, 6.724, 14.675], [2.006, 3.444, 6.291], [3.704, 8.25, 10.641], [9.753, 10.49, 5.759], [1.272, 7.04, 7.987], [3.416, 7.024, 11.617], [5.799, 8.831, 5.832], [3.769, 9.51, 11.676], [2.869, 7.014, 5.805], [2.466, 1.151, 12.15], [7.788, 0.97, 8.882], [6.238, 1.427, 8.671], [0.658, 9.84, 6.255], [8.897, 5.3, 9.716], [2.009, 0.063, 5.701], [0.603, 6.235, 10.386], [0.725, 9.852, 7.864], [8.122, 0.582, 10.389], [9.05, 9.562, 12.281], [3.978, 0.544, 7.488], [3.627, 3.347, 6.113], [9.707, 5.771, 11.063], [1.602, 0.499, 9.882], [5.976, 8.555, 7.425], [4.214, 4.76, 5.514], [7.401, 4.099, 7.624], [9.627, 4.611, 12.117], [9.432, 7.221, 11.844], [3.905, 1.786, 9.789], [6.41, 6.221, 14.131], [1.404, 5.814, 9.072], [8.666, 0.662, 11.905], [4.442, 4.614, 11.449], [1.234, 9.554, 9.331], [5.816, 7.592, 13.562], [4.566, 9.791, 5.349], [4.319, 6.324, 6.01], [1.643, 3.029, 10.608], [2.852, 5.476, 9.682], [6.84, 4.386, 23.202], [9.427, 2.633, 24.301], [4.177, 9.635, 24.293], [2.683, 4.384, 19.154], [9.429, 9.632, 24.298], [8.28, 0.886, 24.726], [5.431, 6.134, 22.718], [2.709, 6.135, 22.913], [1.593, 4.386, 23.205], [7.798, 6.23, 16.614], [8.928, 9.908, 19.621], [7.83, 4.138, 19.42], [9.426, 6.132, 24.3], [5.471, 4.389, 24.677], [7.138, 6.122, 19.457], [9.547, 4.676, 20.265], [0.221, 7.888, 24.667], [2.652, 0.749, 16.667], [4.061, 4.483, 20.769], [1.594, 7.886, 23.197], [0.93, 0.86, 20.97], [8.279, 4.386, 24.729], [7.334, 4.454, 17.437], [0.22, 4.381, 24.675], [8.602, 9.846, 15.148], [4.371, 7.863, 19.93], [0.345, 6.205, 20.628], [0.676, 7.614, 17.51], [6.645, 7.984, 21.084], [6.842, 7.881, 23.199], [5.846, 5.684, 15.601], [2.706, 2.638, 22.917], [6.577, 0.87, 21.074], [1.051, 3.679, 14.644], [1.061, 9.08, 18.728], [0.182, 2.628, 22.719], [4.993, 2.577, 20.516], [7.961, 6.132, 22.907], [1.401, 6.162, 18.814], [5.428, 2.644, 22.717], [6.844, 0.886, 23.199], [2.706, 9.636, 22.905], [0.236, 2.748, 20.51], [5.47, 0.887, 24.666], [5.104, 9.665, 20.676], [5.375, 6.06, 20.559], [8.28, 7.879, 24.726], [4.58, 5.628, 18.493], [7.956, 2.637, 22.912], [3.03, 7.889, 24.724], [7.838, 2.242, 14.759], [4.177, 2.637, 24.303], [1.471, 4.437, 21.063], [1.591, 0.885, 23.199], [7.933, 0.984, 17.287], [3.03, 0.884, 24.724], [5.277, 2.761, 15.246], [0.179, 9.637, 22.713], [5.471, 7.886, 24.67], [7.808, 8.082, 19.342], [7.576, 0.86, 19.311], [3.03, 4.389, 24.734], [4.178, 6.136, 24.303], [0.278, 9.481, 20.486], [5.429, 9.631, 22.71], [1.44, 7.899, 21.146], [5.596, 0.218, 14.463], [6.588, 4.254, 21.033], [0.186, 6.131, 22.72], [9.798, 1.632, 12.357], [0.22, 0.881, 24.673], [7.953, 9.633, 22.917], [8.927, 2.298, 19.735], [4.036, 2.97, 18.73], [6.142, 1.811, 14.039], [4.047, 0.801, 20.563], [1.288, 3.012, 18.941], [5.177, 3.934, 17.146], [1.125, 4.661, 16.067], [2.331, 9.808, 15.868], [6.761, 7.706, 17.41], [7.309, 0.591, 12.819], [2.798, 10.0, 14.115], [0.692, 3.333, 12.454], [2.698, 4.359, 16.954], [9.475, 7.643, 20.422], [7.293, 9.043, 13.63], [6.307, 9.673, 19.035], [4.719, 7.602, 17.84], [1.174, 6.448, 15.813], [8.809, 0.99, 15.755], [3.188, 8.441, 16.682], [10.421, 1.427, 15.955], [0.672, 9.225, 16.048], [9.247, 7.258, 17.706], [10.106, 4.506, 16.9], [6.43, 2.582, 19.008], [2.053, 4.96, 12.43]]}, "structure_after_r2SCAN": {"cell_angstrom": [10.5, 10.5, 30.0], "elements": "Si O Si O O Si Si O Si O O O O Si O Si O O O O Si O Si O O Si Si Si O O O O Si O O Si O O O Si O O O Si O Si O O O O O O O Si Si O O O O O O O Si Si Si O Si O O Si O O Hf Hf Hf Hf Hf O O O Hf Hf O Hf Hf O O O O O O Hf O O O O O O Hf Hf O Hf O O O O O O Hf O O O Hf O Hf O Hf Hf O O O O O Hf O Hf O O O O O Hf Hf O Hf Hf O O O O O O O O O O Mo O O Lu Mo Mo O O O Lu O O Lu O Lu O Mo O O O O O O O", "tags": "11110010100100000000010111100001010100101010001010110011000111111111001122212222211122112112121211111212111212122212112122121212122112212111212211111111111111111111111111", "positions_angstrom": [[7.516, 4.911, 9.111], [5.776, 2.775, 12.506], [2.427, 1.711, 10.487], [1.142, 9.198, 12.357], [0.617, 8.298, 5.758], [5.634, 7.336, 8.438], [6.073, 4.262, 11.771], [6.863, 6.361, 8.888], [10.253, 8.642, 11.652], [8.092, 10.269, 7.834], [0.619, 5.64, 5.893], [5.059, 8.011, 9.796], [3.835, 1.949, 5.267], [0.667, 4.243, 6.723], [4.625, 6.351, 7.612], [8.202, 0.136, 6.239], [4.425, 3.103, 7.509], [7.179, 9.641, 5.428], [0.771, 4.534, 8.322], [8.822, 2.155, 8.468], [4.677, 1.736, 8.347], [6.887, 4.048, 10.378], [8.435, 2.931, 7.101], [2.544, 8.604, 9.517], [6.768, 5.116, 12.981], [3.202, 5.484, 11.27], [2.495, 10.129, 12.469], [1.352, 7.004, 6.354], [7.817, 1.752, 6.117], [5.42, 7.312, 5.266], [9.778, 3.491, 6.401], [10.437, 8.947, 10.092], [3.579, 0.453, 5.91], [8.137, 6.852, 14.639], [2.006, 3.444, 6.291], [3.691, 8.282, 10.611], [9.753, 10.49, 5.759], [1.272, 7.04, 7.987], [3.317, 7.083, 11.594], [5.799, 8.831, 5.832], [3.754, 9.567, 11.618], [2.869, 7.014, 5.805], [2.462, 1.228, 12.129], [7.788, 0.97, 8.882], [6.238, 1.427, 8.671], [0.658, 9.84, 6.255], [8.944, 5.382, 9.702], [2.009, 0.063, 5.701], [0.697, 6.209, 10.406], [0.725, 9.852, 7.864], [8.139, 0.59, 10.388], [9.033, 9.566, 12.27], [3.978, 0.544, 7.488], [3.627, 3.347, 6.113], [9.781, 5.779, 11.052], [1.619, 0.45, 9.917], [5.976, 8.555, 7.425], [4.214, 4.76, 5.514], [7.401, 4.099, 7.624], [9.736, 4.607, 12.097], [9.526, 7.211, 11.87], [3.896, 1.805, 9.784], [6.636, 6.255, 14.148], [1.45, 5.798, 9.057], [8.704, 0.674, 11.888], [4.717, 4.916, 11.347], [1.236, 9.532, 9.318], [5.923, 7.602, 13.644], [4.566, 9.791, 5.349], [4.319, 6.324, 6.01], [1.544, 2.997, 10.494], [2.918, 5.458, 9.633], [7.063, 4.503, 23.187], [9.651, 2.75, 24.286], [4.4, 9.752, 24.278], [2.892, 4.487, 19.103], [9.653, 9.75, 24.283], [8.504, 1.004, 24.711], [5.654, 6.251, 22.703], [2.932, 6.252, 22.898], [1.817, 4.503, 23.19], [8.21, 6.271, 16.567], [9.162, 10.026, 19.644], [8.072, 4.249, 19.47], [9.65, 6.249, 24.285], [5.694, 4.506, 24.662], [7.387, 6.231, 19.553], [9.806, 4.799, 20.234], [0.444, 8.005, 24.652], [2.849, 1.012, 16.537], [4.286, 4.602, 20.73], [1.817, 8.004, 23.182], [1.174, 0.985, 20.974], [8.502, 4.503, 24.714], [7.631, 4.583, 17.504], [0.443, 4.498, 24.66], [8.716, 9.958, 15.125], [4.663, 7.974, 19.859], [0.597, 6.329, 20.61], [0.93, 7.831, 17.524], [6.888, 8.154, 21.075], [7.066, 7.998, 23.184], [6.17, 5.663, 15.619], [2.93, 2.755, 22.902], [6.837, 0.974, 21.032], [1.185, 4.066, 14.589], [1.33, 9.25, 18.762], [0.405, 2.745, 22.704], [5.23, 2.688, 20.483], [8.184, 6.249, 22.892], [1.621, 6.311, 18.782], [5.651, 2.761, 22.702], [7.067, 1.003, 23.184], [2.93, 9.754, 22.89], [0.466, 2.864, 20.504], [5.693, 1.004, 24.651], [5.402, 9.783, 20.634], [5.59, 6.18, 20.532], [8.504, 7.996, 24.711], [4.814, 5.717, 18.439], [8.179, 2.755, 22.897], [3.253, 8.007, 24.709], [7.927, 2.303, 14.757], [4.4, 2.754, 24.288], [1.714, 4.546, 21.04], [1.814, 1.003, 23.184], [8.567, 1.215, 17.306], [3.253, 1.001, 24.709], [5.435, 2.806, 15.306], [0.402, 9.754, 22.698], [5.694, 8.003, 24.655], [8.062, 8.188, 19.294], [7.842, 0.974, 19.248], [3.253, 4.506, 24.719], [4.402, 6.254, 24.288], [0.499, 9.607, 20.5], [5.653, 9.749, 22.695], [1.678, 8.018, 21.136], [5.676, 0.255, 14.503], [6.792, 4.326, 21.031], [0.409, 6.248, 22.705], [9.853, 1.604, 12.378], [0.444, 0.998, 24.658], [8.176, 9.75, 22.902], [9.121, 2.414, 19.849], [4.242, 3.073, 18.703], [6.217, 1.86, 14.046], [4.311, 0.908, 20.554], [1.46, 3.14, 18.896], [5.534, 4.012, 17.178], [1.29, 4.994, 16.021], [2.539, 10.015, 15.845], [7.05, 7.694, 17.426], [7.35, 0.695, 12.808], [2.889, 10.068, 14.06], [0.792, 3.306, 12.434], [2.766, 4.498, 16.934], [9.728, 7.75, 20.395], [7.309, 9.148, 13.696], [6.584, 9.801, 18.953], [4.992, 7.691, 17.755], [1.569, 6.749, 15.785], [9.077, 1.116, 15.614], [3.486, 8.732, 16.687], [10.698, 1.566, 15.417], [0.881, 9.452, 16.122], [9.5, 7.522, 17.695], [10.132, 5.078, 16.703], [6.658, 2.686, 18.937], [2.319, 4.776, 12.354]]}, "run_times": ["melt and quench of 2 cells with the learned potential PET-MAD, 64 runs (170 atoms): 2,502 to 6,261 s each on 4 vCPUs (AMD EPYC, Intel Xeon).", "r²SCAN relaxation, 128 runs (170 atoms): 121 to 1,230 s each on 16 vCPUs (AMD EPYC, Intel Xeon).", "HSE06 single point, 4 runs (170 atoms): 420 to 879 s each on 16 vCPUs (AMD EPYC)."]}